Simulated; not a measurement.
{"formula": "MnTiO3", "space_group": "R-3", "property": "magnetocrystalline anisotropy and orbital moments", "method": {"name": "r²SCAN with spin–orbit coupling, in the projected form, by second variation", "program": "dft", "known_error": "On insulators with first-row d³ or high-spin d⁵ ions in our tests, it missed the measured anisotropy by up to 0.35 meV per magnetic atom. On eight of those in the DFT code, second variation missed by up to 0.13 meV, which was half of that crystal's measured value, and gave the wrong sign for one with a tiny anisotropy. r²SCAN has no unique form for spins that can tilt. On 60 random magnets with small cells, in the DFT code but with older PAW data and coarser k-meshes, the spin–orbit part in its multicollinear form, which we trust less, differed from the projected form's by a median of 21%, and had the other sign for 6. In the projected form, second variation came within 10% of self-consistent runs for 56 of the 58 of those that had both."}, "notes": ["Spin–orbit coupling is added to the collinear state by second variation. In r²SCAN the spin moments within atomic spheres are Mn ±4.10 μB. This calculation leaves out the U, so its moments and gap differ from the ground state's. Without spin–orbit coupling, and on a rough k-mesh, the gap is about 2.1 eV.", "The anisotropy is for 0 K, and includes the dipolar energy.", "The remaining notes are on the crystal's structure and ground state.", "In our tests on oxides of divalent Mn or Ni, the gap in r²SCAN with a U was mostly too narrow, by up to 1.8 eV.", "r²SCAN+U can choose the wrong magnetic order, or give one to a crystal that really has none."], "caution": "Some of these results are doubtful; see the notes after them.", "values": {"anisotropy_constant_MJ_per_m3": 0.078, "anisotropy_energy_meV_per_magnetic_atom": 0.027, "easy_axis": "c", "direction_is_clear_of_the_known_error": false}, "structure": {"cell": {"a": 5.143, "c": 14.29}, "sites": [["Mn", "6c", 0, 0, 0.1408], ["Ti", "6c", 0, 0, 0.3525], ["O", "18f", 0.015, 0.3775, 0.9227]], "relaxed_in": "r²SCAN+U (U = 1.7 eV on Mn and 1.4 eV on Ti)", "starting_structure": "a measured one from the Crystallography Open Database"}, "measured": ["The measured direction of the moments is along c, at 10 K, by neutron diffraction, on a powder (Silverstein et al., arXiv:1602.02668, 2016).", "A measured direction is that of the real order, which may not be the calculated one, and can change with temperature."], "ground_state": {"method": "r²SCAN+U", "program": "dft", "energy_above_hull_meV_per_atom": 0, "magnetic_order": "antiferromagnetic"}, "notes_on_the_results": {"notes": ["In the calculated order, spins are opposed in all of the Mn–Mn pairs at 3.06 Å and in all at 4.03 Å. The real crystal's pattern can be another.", "The easy axis comes out as c. Spins at right angles to it, along a, cost 0.0266 meV per magnetic atom more, so K = 0.078 MJ/m³. K is less than semilocal functionals usually miss by in an insulator, so which direction is easier isn't settled.", "In meV per magnetic atom, the energy along a less that along c is made of −0.0118 from spin–orbit coupling in second variation and +0.0384 from the dipolar fields between the atoms (without a sample's shape). Half the change in each element's spin–orbit energy is Mn −0.0048, Ti −0.0082, O +0.0011. That splits what two elements cause together equally between them, and would add up to the first part if second order were exact.", "Orbital moments projected on orthogonalised (Löwdin) atomic orbitals are all under 0.002 μB.", "The dipolar part is summed over the spin density of the run without spin–orbit coupling. It leaves out each atom's field on itself, taking an atom to be all the points that lie nearest to it. With touching spheres as the atoms, it would be +0.0407 meV per magnetic atom, in place of +0.0384.", "In its projected form, r²SCAN sees the spin density only along the direction that is being tested, so a tilt of the spins away from that direction has no exchange field.", "The finest k-mesh has 784 points, with a smearing of 0.05 eV. The directions are compared by their free energies at that smearing. The PAW data and the cutoff, of 594 eV, are the defaults of the DFT code."]}, "run_times": {"this_property": ["r²SCAN single point (10 atoms, 98 k-points, spin-polarised): 9 s on 4 vCPUs (Intel Xeon).", "NumPy and SciPy, dipolar sum over the spin density: 5 s on 4 vCPUs (Intel Xeon).", "r²SCAN single point with force-theorem magnetic anisotropy, continued from the converged state, 2 runs (10 atoms, 98 k-points, spin-polarised): 27 s and 94 s (784-point k-mesh for the non-self-consistent bands) on 4 vCPUs (Intel Xeon).", "Together these used 9.0 vCPU-minutes."]}}